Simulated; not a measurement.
{"formula": "Ce2Ru3Ge5", "space_group": "Ibam", "property": "Mössbauer parameters", "of": {"nucleus": "99Ru"}, "method": {"name": "r²SCAN", "program": "dft", "known_error": "In our tests its isomer shifts missed 11 measured ones by 0.06 mm/s on average, of a range of 1.9."}, "notes": ["The parameters are for atoms at rest. Velocities are for the γ ray of 89.4 keV. The coupling is eQVzz, for the excited level's tabulated quadrupole moment Q of +231 mb (Stone, IAEA, INDC(NDS)-0833, 2021). A site's number counts its element's sites in the structure's order.", "The hyperfine field rests on the calculated magnetic order, leaves out its orbital and dipolar parts, which can be as large, and isn't given as a value. In our tests on two oxides, with parallel spins, it was 0.9 and 2.9 times the measured one.", "The isomer shift is against Ru metal, from the density at the nucleus by a straight line that is fitted to the measured shifts of 11 sites. Four of those are complex ions, which we calculated in salts of our own choice. We haven't compared this nucleus's calculated couplings with measured ones.", "Spin–orbit coupling is left out, which can move the gradients at and beside Ce. In our tests it moved some heavy elements' by next to nothing, and Bi's in Bi₂Se₃ by over half.", "The gradients are those of the magnetic state, whose order, uneven filling of the orbitals or slight distortion can give a site a gradient or an asymmetry that the structure's symmetry forbids.", "The remaining notes are on the crystal's structure and ground state.", "r²SCAN leaves the 4f electron of trivalent Ce at the Fermi level, which can make an insulator a metal. A partly filled 4f shell has several states in r²SCAN, and a calculation can end in one that is up to 0.1 eV per atom above the lowest.", "r²SCAN can give a metal moments that are too large, or that the real one lacks, and can choose the wrong order."], "caution": "The crystal's structure or ground state is in some doubt; see the notes after the results.", "structure": {"cell": {"a": 9.968, "b": 12.425, "c": 5.878}, "sites": [["Ce", "8j", 0.23, 0.3637, 0], ["Ru", "4a", 0, 0, 0.25], ["Ru", "8j", 0.0957, 0.646, 0], ["Ge", "4b", 0.5, 0, 0.25], ["Ge", "8g", 0, 0.2108, 0.25], ["Ge", "8j", 0.1685, 0.0918, 0]], "relaxed_in": "r²SCAN", "starting_structure": "a calculated one from the Open Quantum Materials Database"}, "values": {"sites": {"Ru1": {"isomer_shift_mm_per_s": -0.51, "quadrupole_coupling_mm_per_s": 0.38, "Vzz_1e21_V_per_m2": 4.85, "asymmetry": 0.47, "Vzz_axis": "along b (towards a neighbouring Ge)", "contact_hyperfine_field_T": null}, "Ru2": {"isomer_shift_mm_per_s": -0.39, "quadrupole_coupling_mm_per_s": -0.33, "Vzz_1e21_V_per_m2": -4.21, "asymmetry": 0.55, "Vzz_axis": "towards a neighbouring Ge", "contact_hyperfine_field_T": null}}, "mean_isomer_shift_mm_per_s": -0.43}, "ground_state": {"method": "r²SCAN", "program": "dft", "energy_above_hull_meV_per_atom": 0, "magnetic_order": "antiferromagnetic"}, "notes_on_the_results": {"notes": ["At Ru1 the calculation gives a contact hyperfine field of size 1.1 to 2.2 T.", "At Ru2, a coarser mesh of k-points changes the quadrupole coupling by 0.03 mm/s.", "At Ru2 the calculation gives a contact hyperfine field of size 1.0 T.", "By Löwdin's projections, Ru1's d orbitals hold 7.45 electrons, and dxy + dx²−y² − (dxz + dyz)/2 − dz² is +0.08, with z along the axis of Vzz; Ru2's d orbitals hold 7.49 electrons, and dxy + dx²−y² − (dxz + dyz)/2 − dz² is −0.12, with z along the axis of Vzz. These counts move charge from anions to cations, so they compare only between sites with like neighbours, and to about 0.03 electron. A positive imbalance makes Vzz more positive, but uneven p orbitals, which aren't counted, often outweigh it.", "The remaining notes are on the crystal's structure and ground state.", "Learned potentials relaxed some other structures of this formula and put them higher, and DFT didn't calculate them, so one may still be lower."]}, "run_times": {"this_property": ["r²SCAN single point with electric field gradients, 2 runs (40 atoms, spin-polarised): 8.1 min (90 k-points) and 14 min (144 k-points) on 16 vCPUs (AMD EPYC).", "r²SCAN single point (40 atoms, 144 k-points, spin-polarised): 16 min on 16 vCPUs (AMD EPYC).", "Together these used 10 vCPU-hours."]}}